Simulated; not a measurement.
{"material": "Na(110) on Ta₂C(0001) (anti-CdI₂ structure)", "family": "metal films on conducting carbides and nitrides", "design": {"metal": "Na(110)", "substrate": "Ta2C(0001)"}, "interface": "Na(110) on Ta₂C(0001) (anti-CdI₂ structure)", "metal_structure": "bcc", "model": "A clean film on a clean face, at 0 K. It is strained to a common cell with at least six of its atoms to a layer, and never to a smaller one or a multiple of that, even where the two lattices match, so it usually meets the face at many different sites. The work of adhesion is the work to part them, or twice the metal's surface energy if that is less. The contact angle follows from it by the Young–Dupré equation.", "method": "r²SCAN+rVV10 with PAW at 450 eV, in the DFT code. The learned potential PET-MAD searched for the face's reconstruction and the film's placing, and DFT relaxed the lowest that it found, with the ceramic's lower half held and the film's outer layers rigid. There is no dipole correction. Each material's crystal and surface energy, and an insulator's band edges, were calculated once beforehand, and aren't among this design's timed runs.", "check_against_measurements": {"summary": "The work of adhesion was compared with published wetting, mostly read at second hand (Samsonov 1980, Xiao 1996, Nicholas 1998, Frage 2002, and others). Nearly all is of liquid drops, whose works were divided by 0.78, the median ratio of the liquids' measured tensions to the calculated surface energies. Only six pairs on these crystals were scored, too few for a verdict. Changes between Ag, Cu, Co and Ni on TiN were 0.89 J/m² off, against 1.68 for predicting none. The one change of substrate was 2.7 J/m² off, against a single doubtful angle for Co on ZrN, so the least change is supported only for a change of metal. On TiN and TiC, Ag, Cu, Co and Sn came out 0.5 to 1.2 J/m² too high. Pairs that reacted in the laboratory or were disputed were left out, though some are allowed here, such as Co on TiC. The angle was not scored, and the height is unchecked. Those six are all on the rock salt structure. Two that were found later, Cu on Mo₂C and Ag on Ti₂SnC, were missed by 0.1 and 0.2 J/m². The second was calculated to wet fully, so its value is just twice silver's surface energy. The other structures are unchecked, as are films of Sb, Bi and compounds.", "properties": {"work of adhesion": {"bar": "missed, with an error in a change of 1.30 J/m² where at most 0.45 was allowed, on 4 independent changes where 8 were needed", "least_change_taken_as_resolved": "1.5 J/m²"}}}, "work_of_adhesion_J_per_m2": 0.53, "work_to_part_J_per_m2": 1.5, "work_to_part_before_sides_relax_J_per_m2": 1.53, "work_to_part_by_PET_MAD_J_per_m2": 1.32, "given_back_as_sides_relax_J_per_m2": {"film": 0.02, "ceramic": 0.01}, "contact_angle_degrees": 0, "metal_surface_energy_J_per_m2": 0.26, "ceramic_surface_energy_mean_of_both_faces_J_per_m2": 3.41, "first_layer_above_highest_ceramic_atom_angstrom": 2.87, "first_layer_to_nearest_ceramic_atom": {"Na–Ta": {"least_angstrom": 3.1, "mean_angstrom": 3.18, "film_atoms": 6, "film_atoms_near_the_least": 6, "near_means_within_angstrom": 0.35}, "Na–C": {"least_angstrom": 4.1, "mean_angstrom": 4.25, "film_atoms": 6, "film_atoms_near_the_least": 6, "near_means_within_angstrom": 0.35}}, "in_the_top_angstrom_of_a_cell_of_the_bare_face": "1 Ta", "area_angstrom2": 75.0, "film_principal_strains": [0.0289, -0.0297], "angle_as_laid_between_film_shortest_in_plane_bond_and_face_shortest_repeat_degrees": 13.9, "k_mesh": [3, 3, 1], "crystals": ["Ta₂C is indexed in P-3m1, with a = 3.103 Å, c = 4.933 Å, as DFT relaxed it. It started from the Crystallography Open Database's entry 8101059, which PET-MAD relaxed first."], "structure_relaxed_by_PET_MAD": {"cell_angstrom": [[-7.757, 2.687, 0.0], [-4.654, -8.061, 0.0], [0.0, 0.0, 30.401]], "elements": ["Ta", "Ta", "Ta", "Ta", "Ta", "Ta", "Ta", "Ta", "Ta", "C", "C", "C", "C", "C", "C", "C", "C", "C", "Ta", "Ta", "Ta", "Ta", "Ta", "Ta", "Ta", "Ta", "Ta", "Ta", "Ta", "Ta", "Ta", "Ta", "Ta", "Ta", "Ta", "Ta", "C", "C", "C", "C", "C", "C", "C", "C", "C", "Ta", "Ta", "Ta", "Ta", "Ta", "Ta", "Ta", "Ta", "Ta", "Na", "Na", "Na", "Na", "Na", "Na", "Na", "Na", "Na", "Na", "Na", "Na", "Na", "Na", "Na", "Na", "Na", "Na", "Na", "Na", "Na", "Na", "Na", "Na"], "positions_angstrom": [[-4.653, -4.479, 5.5], [-7.756, -4.479, 5.5], [-10.858, -4.479, 5.5], [-3.101, -1.792, 5.5], [-6.204, -1.792, 5.5], [-9.307, -1.792, 5.5], [-6.204, -7.166, 5.5], [-4.653, 0.895, 5.5], [-7.756, 0.895, 5.5], [-10.859, -2.688, 6.71], [-6.205, -5.375, 6.71], [-9.308, -5.375, 6.71], [-9.308, -0.0, 6.71], [-4.654, -2.688, 6.71], [-7.756, -2.688, 6.71], [-7.756, 2.687, 6.71], [-3.102, -0.0, 6.71], [-6.205, -0.0, 6.71], [-6.206, -3.583, 7.956], [-9.308, -3.583, 7.956], [-4.654, -6.27, 7.956], [-4.654, -0.896, 7.956], [-7.757, -0.896, 7.956], [-3.103, -3.583, 7.956], [-7.757, -6.27, 7.956], [-6.206, 1.791, 7.956], [-1.551, -0.896, 7.956], [-4.651, -4.482, 10.404], [-7.748, -4.479, 10.402], [-10.858, -4.482, 10.405], [-3.104, -1.788, 10.4], [-6.202, -1.788, 10.403], [-9.306, -1.792, 10.395], [-6.202, -7.164, 10.406], [-4.654, 0.898, 10.408], [-7.756, 0.902, 10.404], [-3.092, -5.386, 11.645], [-6.194, -5.372, 11.648], [-9.303, -5.375, 11.65], [-1.556, -2.686, 11.638], [-4.645, -2.688, 11.643], [-7.746, -2.681, 11.642], [-4.654, -8.063, 11.651], [-3.107, 0.002, 11.647], [-6.206, 0.005, 11.651], [-6.189, -3.572, 12.871], [-9.273, -3.588, 12.854], [-4.646, -6.283, 12.881], [-4.661, -0.902, 12.876], [-7.771, -0.88, 12.854], [-3.097, -3.612, 12.856], [-7.741, -6.266, 12.861], [-6.206, 1.796, 12.881], [-1.573, -0.9, 12.863], [-10.317, -3.398, 15.744], [-12.727, -5.95, 15.749], [-15.761, -7.768, 15.708], [-13.943, -2.46, 15.727], [-16.891, -4.378, 15.685], [-11.721, -9.74, 15.74], [-8.137, -4.254, 18.862], [-10.948, -6.515, 18.957], [-13.797, -8.742, 18.845], [-12.017, -2.93, 18.964], [-14.838, -5.157, 18.856], [-17.669, -7.422, 18.96], [-10.038, -3.571, 21.925], [-12.883, -5.81, 21.925], [-15.727, -8.049, 21.925], [-13.917, -2.227, 21.925], [-16.761, -4.466, 21.925], [-11.848, -9.393, 21.925], [-8.099, -4.243, 24.901], [-10.944, -6.482, 24.901], [-13.788, -8.721, 24.901], [-11.978, -2.899, 24.901], [-14.822, -5.138, 24.901], [-17.666, -7.378, 24.901]]}, "structure_relaxed_by_DFT": {"cell_angstrom": [[-7.757, 2.687, 0.0], [-4.654, -8.061, 0.0], [0.0, 0.0, 30.401]], "elements": ["Ta", "Ta", "Ta", "Ta", "Ta", "Ta", "Ta", "Ta", "Ta", "C", "C", "C", "C", "C", "C", "C", "C", "C", "Ta", "Ta", "Ta", "Ta", "Ta", "Ta", "Ta", "Ta", "Ta", "Ta", "Ta", "Ta", "Ta", "Ta", "Ta", "Ta", "Ta", "Ta", "C", "C", "C", "C", "C", "C", "C", "C", "C", "Ta", "Ta", "Ta", "Ta", "Ta", "Ta", "Ta", "Ta", "Ta", "Na", "Na", "Na", "Na", "Na", "Na", "Na", "Na", "Na", "Na", "Na", "Na", "Na", "Na", "Na", "Na", "Na", "Na", "Na", "Na", "Na", "Na", "Na", "Na"], "positions_angstrom": [[-4.653, -4.479, 5.5], [-7.756, -4.479, 5.5], [-10.858, -4.479, 5.5], [-3.101, -1.792, 5.5], [-6.204, -1.792, 5.5], [-9.307, -1.792, 5.5], [-6.204, -7.166, 5.5], [-4.653, 0.895, 5.5], [-7.756, 0.895, 5.5], [-10.859, -2.688, 6.71], [-6.205, -5.375, 6.71], [-9.308, -5.375, 6.71], [-9.308, -0.0, 6.71], [-4.654, -2.688, 6.71], [-7.756, -2.688, 6.71], [-7.756, 2.687, 6.71], [-3.102, -0.0, 6.71], [-6.205, -0.0, 6.71], [-6.206, -3.583, 7.956], [-9.308, -3.583, 7.956], [-4.654, -6.27, 7.956], [-4.654, -0.896, 7.956], [-7.757, -0.896, 7.956], [-3.103, -3.583, 7.956], [-7.757, -6.27, 7.956], [-6.206, 1.791, 7.956], [-1.551, -0.896, 7.956], [-4.654, -4.488, 10.436], [-7.756, -4.485, 10.432], [-10.862, -4.488, 10.438], [-3.11, -1.797, 10.437], [-6.205, -1.795, 10.436], [-9.31, -1.798, 10.43], [-6.208, -7.172, 10.435], [-4.659, 0.889, 10.44], [-7.76, 0.891, 10.435], [-3.1, -5.389, 11.67], [-6.202, -5.379, 11.67], [-9.306, -5.383, 11.674], [-1.561, -2.69, 11.668], [-4.655, -2.693, 11.674], [-7.753, -2.688, 11.668], [-4.659, -8.067, 11.674], [-3.111, -0.005, 11.673], [-6.21, -0.002, 11.677], [-6.202, -3.582, 12.896], [-9.291, -3.593, 12.885], [-4.651, -6.281, 12.907], [-4.665, -0.9, 12.914], [-7.769, -0.886, 12.885], [-3.106, -3.603, 12.889], [-7.75, -6.275, 12.895], [-6.209, 1.791, 12.907], [-1.568, -0.898, 12.89], [-10.317, -3.326, 15.802], [-12.708, -5.987, 15.78], [-15.785, -7.766, 15.789], [-13.916, -2.478, 15.76], [-16.926, -4.34, 15.77], [-11.696, -9.743, 15.802], [-8.14, -4.277, 18.823], [-10.955, -6.514, 18.939], [-13.796, -8.753, 18.836], [-12.018, -2.917, 18.949], [-14.837, -5.166, 18.833], [-17.668, -7.41, 18.937], [-10.041, -3.57, 21.937], [-12.885, -5.81, 21.937], [-15.729, -8.049, 21.937], [-13.919, -2.227, 21.937], [-16.763, -4.466, 21.937], [-11.851, -9.392, 21.937], [-8.101, -4.242, 24.913], [-10.946, -6.481, 24.913], [-13.79, -8.721, 24.913], [-11.98, -2.899, 24.913], [-14.824, -5.138, 24.913], [-17.668, -7.377, 24.913]]}, "work_of_adhesion_is_capped": "The calculated work to part is larger than the metal's own work of cohesion, so the work of adhesion is the latter. The work to part is the interface's, and a margin of under about 0.1 J/m² doesn't settle which would break first.", "run_times": ["search of a film's placings with PET-MAD (78 atoms): 38 s on 16 vCPUs (AMD EPYC).", "r²SCAN+rVV10 relaxation of a slab, 5 runs (24 to 78 atoms): 42 to 253 s each on 16 vCPUs (Intel Xeon)."]}